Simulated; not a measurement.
{"formula": "C11H14N2O4S", "space_group": "P2_1", "property": "spin–orbit splittings at the band edges", "method": {"name": "r²SCAN with spin–orbit coupling", "program": "dft", "known_error": "In our tests on 11 semiconductors with no atom heavier than tellurium, r²SCAN's split-off energies were typically 5% under the measured ones (in Carrier and Wei, arXiv:cond-mat/0403409), while its gaps are usually too narrow, and its spin splittings have had only one test against measurement (Sakano et al., arXiv:1205.3005)."}, "notes": ["The bands, and so the gap, were made self-consistent with spin–orbit coupling, with no atom moved.", "Coordinates of k are in the reciprocal axes of the conventional cell.", "The remaining notes are on the crystal's structure and ground state.", "In a crystal of molecules, the gap in r²SCAN+rVV10 was typically 35 to 45% narrower than by G₀W₀ in our tests."], "structure": {"cell": {"a": 4.999, "b": 9.216, "c": 13.125, "beta": 99.25}, "sites": [["C", "2a", 0.05, 0, 0.2534], ["C", "2a", 0.0939, 0.9158, 0.083], ["C", "2a", 0.1313, 0.4981, 0.9583], ["C", "2a", 0.1841, 0.9173, 0.1889], ["C", "2a", 0.1745, 0.5843, 0.7873], ["C", "2a", 0.2314, 0.6223, 0.3733], ["C", "2a", 0.2624, 0.5829, 0.8941], ["C", "2a", 0.2782, 0.9112, 0.7918], ["C", "2a", 0.2918, 0.1502, 0.8565], ["C", "2a", 0.3174, 0.6721, 0.7201], ["C", "2a", 0.3575, 0.6266, 0.6265], ["H", "2a", 0.1235, 0.0032, 0.3358], ["H", "2a", 0.1175, 0.7235, 0.3668], ["H", "2a", 0.1226, 0.5395, 0.4095], ["H", "2a", 0.1521, 0.1163, 0.9074], ["H", "2a", 0.1972, 0.8519, 0.0317], ["H", "2a", 0.1829, 0.2072, 0.7898], ["H", "2a", 0.2039, 0.4954, 0.0406], ["H", "2a", 0.2701, 0.5852, 0.2982], ["H", "2a", 0.3053, 0.5171, 0.6006], ["H", "2a", 0.3627, 0.8564, 0.2221], ["H", "2a", 0.3672, 0.3252, 0.2402], ["H", "2a", 0.4475, 0.2206, 0.8973], ["H", "2a", 0.4385, 0.6467, 0.9259], ["H", "2a", 0.4535, 0.823, 0.5626], ["O", "2a", 0.0354, 0.9039, 0.7936], ["O", "2a", 0.3191, 0.0147, 0.5312], ["O", "2a", 0.3184, 0.2703, 0.5933], ["O", "2a", 0.4333, 0.0276, 0.8234], ["N", "2a", 0.4316, 0.8056, 0.7581], ["N", "2a", 0.4863, 0.7134, 0.5617], ["S", "2a", 0.4541, 0.1535, 0.5496]], "relaxed_in": "r²SCAN+rVV10", "starting_structure": "a measured one from the Crystallography Open Database"}, "values": {"r²SCAN_gap_without_the_coupling_eV": 3.29, "r²SCAN_gap_with_the_coupling_eV": 3.29, "valence_top_at": "zone-boundary point k = (0.5, 0, 0)", "conduction_bottom_at": "zone-boundary point k = (0, 0, 0.5)", "valence_spin_splitting_meV": 0, "valence_spin_splitting_coefficient_α_eV_Å": "under 0.05", "conduction_spin_splitting_meV": 0, "conduction_spin_splitting_coefficient_α_eV_Å": "under 0.05"}, "ground_state": {"method": "r²SCAN+rVV10", "program": "dft", "energy_above_hull_meV_per_atom": 217, "magnetic_order": "none"}, "notes_on_the_results": {"notes": ["Without the coupling, neither edge is a threefold level that lies clear of the other bands, so no split-off energy is given.", "Spins at the valence edge: the band's two branches lie within 1 meV of each other. Near the zone-boundary point k = (0.5, 0, 0) they have no splitting that is linear in k, or one with a coefficient under 0.05 eV Å.", "Spins at the conduction edge: the band's two branches lie within 1 meV of each other. Near the zone-boundary point k = (0, 0, 0.5) they have no splitting that is linear in k, or one with a coefficient under 0.05 eV Å."]}, "run_times": {"this_property": ["r²SCAN single point, 2 runs (64 atoms): 20 s (72 k-points) and 22 s (16 k-points) on 16 vCPUs (Intel Xeon).", "r²SCAN single point with band energies, 3 runs (64 atoms, 16 k-points): from 17 s (bands at 10 k-points) to 51 s (bands at 68 k-points) on 16 vCPUs (Intel Xeon), summing to 95 s.", "r²SCAN+SOC single point with band energies (64 atoms, 16 k-points, with a search for the band edges over many further k-points): 3.6 min on 16 vCPUs (Intel Xeon).", "Together these used 94 vCPU-minutes."]}}